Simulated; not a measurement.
{"defect": "a vacancy of O", "passivant": "F", "place": "1.2 Å into the amorphous InGaZnO₄ from interface 2, amorphous InGaZnO₄ over amorphous SiO₂", "stack": "amorphous SiO₂ on amorphous InGaZnO₄", "series": ["the passivants of one O vacancy (at O92, a vacancy of O) in a stack of amorphous SiO₂ on amorphous InGaZnO₄, by the passivant", "F at the O vacancy of amorphous InGaZnO₄ in a stack of amorphous SiO₂ on amorphous InGaZnO₄, by its depth at interface 2, amorphous InGaZnO₄ over amorphous SiO₂"], "model": "The clean cell has 245 atoms and is 11.0 × 11.0 Å in the plane. It repeats 14 Å of amorphous InGaZnO₄ and 12 Å of amorphous SiO₂, with no vacuum. The periodic stack has 14 Å of amorphous InGaZnO₄ and 12 Å of amorphous SiO₂, with two abrupt interfaces and no hydrogen. Both glasses were melted and quenched together, with walls to keep their cations from mixing, on the learned potential NEP89, and then annealed on the learned potential PET-MAD, while a restraint kept the layers from polarising along the normal. This one was chosen from 8 that r²SCAN relaxed, by their energies, gaps, built-in fields and odd coordinations. r²SCAN aged it by keeping whichever of 644 local disturbances lowered it, and relaxed its atoms and its period at a fixed area. The disorder of so small a cell leaves a built-in field of about 0.6 V/nm in the amorphous SiO₂, in r²SCAN. It is one model of many possible local structures.", "method": "Plane-wave PAW DFT in our DFT code, with waves that fade out about a cutoff of 510 eV and end at 561, the one k-point (¼, ¼, ¼) and 0.01 eV of Gaussian smearing. The meta-GGA r²SCAN and the screened hybrid HSE06 each relaxed all the atoms, at a fixed lattice. The learned potential PET-MAD, which knows no charge, relaxed 46 starts of the bare defect and 46 with the passivant, and proposed their forms. Rough neutral single points, and then the relaxed states' orbitals, suggested which charges could be stable with the Fermi level between about -1.2 and 4.2 eV on HSE06's scale below. No charge past ±4 was tried, nor past ±2 in a cell that differs from the clean one only by an O atom or an added H. r²SCAN relaxed the likeliest forms, and any that were built by rule, with the charge +2, +1, 0, −1 or −2 when bare and +1 or 0 with the passivant. In each charge that the bare defect or the passivated one held, it also relaxed any new form among the lowest two that another learned potential found from those forms and 32 or more distortions. For the bare and the passivated defect that search had two rounds, whose starts and forms are counted together, repeats included. The second had more and other distortions, and handed up to twice as many forms to r²SCAN. In the end, in the model of the images, one Gaussian and its dipole were replaced, unless that gave a lower energy, by three Gaussian charges of either sign, at the defect's centre and 4 Å above and below it, which add up to its own and are fitted to the far atoms' potential. The forms were then ranked again. HSE06 relaxed the lowest of them, and further starts. Each charge's lowest state was then solved again with a free spin and a search for lower electronic states. A charge counts only if it stays at the defect, and its periodic images are removed by this study's own solution of Komsa and Pasquarello's model for layered dielectrics. The single points are only of the charges that HSE06 holds. So small a cell can't show a shallow level. A layer's band edges are calculated apart, in the same functional on a k-mesh, and lined up by the potential at its inner atoms. They are the bulk material's, and lack a thin layer's confinement, though a monolayer's are those of the lone sheet. A crystal's have r²SCAN's shift from spin–orbit coupling, which nothing else has, and a glass's lie in the tails of its bands. No energy has vibrations or temperature.", "known_errors": "Against 10 measured activation energies of H₂'s reaction with dangling bonds and of the H's loss, with zero-point terms, HSE06 was 0.35 eV off on average (16% of their size). That missed our marks, but beat predicting no change between like cases. The others' mean misses were: HISS 0.36 eV (17%), r²SCAN 0.39 eV (18%). At the Si and Ge of a channel, its barriers counted from H₂ in the gas were on average 0.33 eV too low (21%), and its energies to free an H atom 0.48 eV too high (18%). Some of the measured barriers count from H₂ dissolved in the oxide, which could move that first error by 0.1 eV (6%) either way. Those are all in Si, SiGe, SiC or SiO₂, and no other material's, passivant's or step's energy was checked. r²SCAN's anharmonic X–H stretches were on average 2.6% from 12 measured ones, some of them on free surfaces. That failed our check, as it did no better between like cases than predicting no change. Against 10 measured levels of dangling bonds at Si and SiC under SiO₂, HSE06 was 0.58 eV off on average (28% of the gap). That failed our check, as it did no better between like cases than predicting no change. On Si its +1/0 levels were on average 0.31 eV too low (28%), and its 0/−1 levels 0.13 eV too high (12%). On SiC those of a C adatom over a second-layer C, which may not be the measured centre, were 2.01 eV too high (62%). Against 46 measured levels of main-group defects in bulk crystals, placed in the middle of such stacks' channels, HSE06 gave a value for 43, and was 0.13 eV off on average (7% of the gap). That missed our marks, but beat predicting no change between like cases. Against 24 measured levels of transition metals placed likewise, HSE06 was 0.18 eV off on average (13% of the gap). That passed our check. Against 9 measured levels in insulators, which are less surely assigned, HSE06 gave a value for 7, and was 0.54 eV off on average (8% of the insulator's calculated gap), mostly too low. That missed our marks, but beat predicting no change between like cases. Against 36 measured valence offsets at insulators, HSE06 was 0.73 eV off on average (36% of their size), mostly too low. That missed our marks, but beat predicting no change between like cases. HSE06's isotropic hyperfine couplings were a median of 22% from 9 measured ones. That missed our marks, but beat predicting no change between like cases. This stack's HSE06 barrier for holes from amorphous InGaZnO₄ into amorphous SiO₂, as a mean over its interfaces, is 0.81 eV (51%) under one laboratory's measurement. A 4×4 k-mesh moved r²SCAN's formation energies of seven defects by up to 0.03 eV (about 1%) in a stack on Si that is 12 Å wide, and a Si vacancy's by 0.18 eV (about 5%) in one of 11 Å. The search for forms had one round unless the method says two, and it can miss a lower one, above all in a glass. After one round, a harder search put some charge over 0.1 eV lower in r²SCAN in 18 of 70 random defects, by 0.55 eV on average (19% of those formation energies) and up to 1.3. After two, a third round did so in 8 of 50 others, by 0.47 eV on average (23% of those formation energies) and up to 1.0. A state with fewer than two unpaired electrons had our DFT code's light search for lower electronic states, and its standard one lowered none of 180 such states. In 139 defects, VASP's r²SCAN levels on the same structures differed by 0.02 eV on average (0.8% of the first layer's HSE06 gap). In 73 cases drawn at random, a wider search from another seed found a passivated form over 0.1 eV lower in r²SCAN for 21, by up to 3.44 eV (74% of its binding energy). In 69 cases, VASP's r²SCAN binding energy on the same structures differed by 0.03 eV on average (0.5%).", "notes": ["The lone interstitial: In HSE06's charge −1 it brings the new bonds Ga4–O225, In37–F246, Zn45–O140, Zn47–O231, Zn48–O114 and Zn48–F246. Charge +1 is lower in part of the gap, with holes in a new bond between two of the stack's anions beside the F. At the valence edge only the ion is used, since such a glass can trap holes in that way by itself.", "Bare: In HSE06's charge +2 the stack has rebonded well beyond the defect, and an atom over 5 Å away has moved by over 1 Å. Its energy and levels include that rearrangement.", "Bare: In HSE06 the far atoms' potential fits the model of charge −2 poorly, so its correction is less sure.", "Bare: No vacancy was annealed. An ionic glass can close up around an ionised one, so charge +2 may reach lower forms, which would raise its levels. In two bulk cells of amorphous IGZO, anneals gained 0.5 to 0.9 eV, though much of that may have been the glass's own ageing.", "Bare: A level within about 1 eV of an edge of amorphous InGaZnO₄ may be that of a carrier which the glass traps by itself, beside the defect.", "Bare: At a level outside the gap of amorphous InGaZnO₄, one of the two charges would in time give its carrier to those bands. It stays at the defect here, since this thin cell's gap is wider or its own atoms hold it.", "With the passivant: None of the other charges that were tried gave HSE06 a deep level in that range. This cell can't show a shallow level.", "Bare: In HSE06's charge +2 and −2 the atoms that have moved or rebonded reach nearly or right across the cell, so that form may need its own periodic images. "], "conventions": "Edges, levels and orbitals count from each functional's own valence edge of amorphous InGaZnO₄, where that layer comes nearest to the bare defect, though a lone interstitial inside that layer counts from the edge at its own place. A built-in field makes that edge vary with depth, which moves any energy that changes the charge. A binding energy is what it takes to remove the passivant, and a reaction energy is negative where passivation gives energy off. An energy at an edge or at mid-gap has the Fermi level there in amorphous InGaZnO₄, and each defect in its lowest held charge. Atoms keep their numbers in the clean stack, added ones follow those, and z runs across the layers. Each near atom is at its periodic image nearest the defect, so a bond may cross the cell's edge. An IAO charge is an atom's charge in our DFT code's intrinsic atomic orbitals.", "band_edges_eV": {"HSE06": {"amorphous InGaZnO₄": {"valence": 0.0, "conduction": 2.62}, "amorphous SiO₂": {"valence": -1.16, "conduction": 6.31}}, "HISS": {"amorphous InGaZnO₄": {"valence": 0.0, "conduction": 3.55}, "amorphous SiO₂": {"valence": -1.32, "conduction": 7.22}}, "TASK": {"amorphous InGaZnO₄": {"valence": 0.0, "conduction": 2.47}, "amorphous SiO₂": {"valence": -1.38, "conduction": 7.11}}, "r²SCAN": {"amorphous InGaZnO₄": {"valence": 0.0, "conduction": 1.51}, "amorphous SiO₂": {"valence": -1.17, "conduction": 5.19}}}, "binding_energy_eV": {"against a free F atom": {"with both in charge +1": {"HSE06": 5.58, "HISS": 5.77, "r²SCAN": 5.9}, "at the valence edge": {"HSE06": 3.3, "HISS": 2.86, "r²SCAN": 4.46}, "at mid-gap": {"HSE06": 4.61, "HISS": 4.63, "r²SCAN": 5.22}, "at the conduction edge": {"HSE06": 4.7, "HISS": 4.48, "r²SCAN": 5.3}}, "against interstitial F, as found at one place 5.1 Å into the amorphous InGaZnO₄": {"at the valence edge, with that as the fluoride ion": {"HSE06": 2.67, "r²SCAN": 2.52}, "at mid-gap, with that as the fluoride ion": {"HSE06": 2.67, "r²SCAN": 2.52}, "at the conduction edge, with that as the fluoride ion": {"HSE06": 1.45, "r²SCAN": 1.85}, "at mid-gap, with that in its lowest charge, which in HSE06 is +1": {"HSE06": 2.26, "r²SCAN": 2.52}}}, "reaction_energy_at_mid-gap_eV": {"exchanging atoms with F₂ molecules": {"HSE06": -3.83, "HISS": -3.98, "r²SCAN": -4.36}, "from HF, giving off 1/2 H₂": {"HSE06": -0.93, "HISS": -0.94, "r²SCAN": -1.54}}, "effect on the gap of amorphous InGaZnO₄": {"bare, it has a deep level in the gap; with the passivant, it has the charge +1 across the gap, as a fixed charge or an ionised donor": ["HSE06", "HISS", "r²SCAN"]}, "lowest_held_charges_as_the_Fermi_level_rises_through_that_gap": {"bare": {"HSE06": ["+2", "0"], "HISS": ["+2", "0"], "TASK": ["+2", "+1", "0", "−2"], "r²SCAN": ["+2", "0"]}, "passivated": {"HSE06": ["+1"], "HISS": ["+1"], "r²SCAN": ["+1"]}}, "charge_transition_levels_eV": {"bare": {"+2/+1, which are never the lowest together in HSE06": {"HSE06": 2.28, "HISS": 2.91, "TASK": 0.86, "r²SCAN": 1.44}, "+2/0": {"HSE06": 2.01, "HISS": 2.59, "TASK": 0.92, "r²SCAN": 1.18}, "+1/0, which are never the lowest together in HSE06": {"HSE06": 1.75, "HISS": 2.27, "TASK": 0.98, "r²SCAN": 0.92}, "0/−1, which are never the lowest together in HSE06": {"HSE06": 3.6, "HISS": 4.37, "TASK": 2.41, "r²SCAN": 2.56}, "0/−2": {"HSE06": 3.18, "HISS": 3.88, "TASK": 2.17, "r²SCAN": 2.23}, "−1/−2, which are never the lowest together in HSE06": {"HSE06": 2.76, "HISS": 3.4, "TASK": 1.92, "r²SCAN": 1.89}}, "passivated": "No deep level was found."}, "agreement_of_the_functionals": {"spread_of_the_binding_energy_at_mid-gap": "0.61 eV, or 13% of HSE06's binding energy", "all_give_the_reaction_with_the_elements_one_sign": true, "all_give_one_effect_on_the_gap": true}, "bare_at_mid-gap_in_HSE06": [{"charge": "+2", "net_spin_moment_mu_B": 0, "atoms": [{"atom": "In39", "bonds_angstrom": {"O117": 2.066, "O228": 2.154, "O180": 2.167, "O217": 2.171, "O90": 2.248}, "iao_charge": 1.3, "iao_charge_in_the_clean_stack": 1.26}, {"atom": "In23", "bonds_angstrom": {"O75": 1.967, "O98": 2.024, "O81": 2.209, "O204": 2.276, "O185": 2.305}, "iao_charge": 1.26, "iao_charge_in_the_clean_stack": 1.25}, {"atom": "In34", "bonds_angstrom": {"O210": 1.981, "O185": 2.158, "O199": 2.167, "O180": 2.21, "O103": 2.255}, "iao_charge": 1.33, "iao_charge_in_the_clean_stack": 1.3}, {"atom": "Ga8", "bonds_angstrom": {"O187": 1.796, "O87": 1.837, "O103": 1.874, "O211": 1.929}, "bond_angles_degrees": [82.8, 104.1, 111.2, 116.4, 116.8, 124.8], "iao_charge": 1.13, "iao_charge_in_the_clean_stack": 1.12}, {"atom": "O185", "bonds_angstrom": {"Si156": 1.67, "In34": 2.158, "In23": 2.305}, "bond_angles_degrees": [89.6, 122.5, 139.7], "iao_charge": -0.89, "iao_charge_in_the_clean_stack": -0.86}, {"atom": "Ga17", "bonds_angstrom": {"O108": 1.811, "O140": 1.823, "O189": 1.828, "O114": 1.871}, "bond_angles_degrees": [95.3, 99.4, 111.8, 113.5, 113.6, 119.9], "iao_charge": 1.07, "iao_charge_in_the_clean_stack": 1.08}, {"atom": "O181", "bonds_angstrom": {"Zn57": 1.91, "Ga2": 1.919, "Zn55": 1.943}, "bond_angles_degrees": [111.9, 115.5, 123.3], "iao_charge": -1.16, "iao_charge_in_the_clean_stack": -1.08}, {"atom": "Zn57", "bonds_angstrom": {"O181": 1.91, "O106": 1.931, "O201": 1.958}, "bond_angles_degrees": [91.5, 112.1, 143.5], "iao_charge": 1.49, "iao_charge_in_the_clean_stack": 1.49}], "distances_across_the_defect_angstrom": {"In39–In34": 3.72, "In23–In34": 4.19, "In39–In23": 5.05}, "new_bonds_angstrom": {"Ga8–O211": 1.93, "In23–O185": 2.31, "In23–O204": 2.28, "In39–O217": 2.17, "Zn51–O213": 2.26, "Zn55–O189": 2.17, "O90–Si152": 1.8}, "broken_bonds_angstrom": {"Ga8–O185": 2.68, "Ga17–O181": 3.0, "Zn57–O117": 2.35, "Zn59–O90": 3.48}, "largest_move_of_a_host_atom_angstrom": {"within 5 Å": 1.36, "beyond": 1.04}, "included_correction_for_periodic_images_eV": 0.44}], "passivated_in_HSE06": [{"charge": "+1", "net_spin_moment_mu_B": 0, "atoms": [{"atom": "F246", "bonds_angstrom": {"In39": 2.18, "In23": 2.354, "In34": 2.405}, "bond_angles_degrees": [95.3, 118.4, 137.8], "iao_charge": -0.53}], "new_bonds_angstrom": {"In23–O204": 2.28, "In23–F246": 2.35, "In34–F246": 2.41, "In39–F246": 2.18}, "largest_move_of_a_host_atom_angstrom": {"within 5 Å": 0.34, "beyond": 0.14}, "included_correction_for_periodic_images_eV": 0.09, "near_atoms_angstrom": {"F246": [0.0, 0.0, 0.0], "In39": [-1.42, -1.62, -0.33], "In23": [2.17, 0.26, 0.86], "In34": [-0.6, 1.23, -1.98], "O180": [-2.33, 0.03, -1.26], "O199": [0.76, -0.32, -2.64], "O185": [0.85, 2.54, -0.96], "O228": [0.12, -2.75, -1.22], "O75": [2.8, -1.24, -0.24], "O98": [1.44, 1.27, 2.47], "O88": [0.28, -1.68, 2.77], "In21": [1.95, -2.01, -1.91], "O117": [-2.42, -1.89, 1.47], "Zn51": [-2.13, 2.13, 1.66], "O106": [-1.6, 0.89, 3.11], "Zn60": [0.09, 0.1, 3.7], "O103": [-1.93, 3.01, -1.19]}}], "charges_tried_and_not_held_with_the_passivant": {"HSE06": {"0": "an electron lay in the stack's own empty states, wholly or in part"}, "r²SCAN": {"0": "an electron lay in the stack's own empty states, wholly or in part"}}, "run_times": ["r²SCAN relaxation in our DFT code, 71 runs (244 to 246 atoms): 71 to 851 s each on 16 vCPUs (AMD EPYC, Intel Xeon).", "search of the defect's forms with the learned potential PET-MAD, 6 runs (244 to 246 atoms): 170 to 525 s each on 16 vCPUs (AMD EPYC, Intel Xeon).", "r²SCAN single point with a search for lower states in our DFT code, 11 runs (244 to 246 atoms): 111 to 341 s each on 16 vCPUs (AMD EPYC).", "r²SCAN rough single points on the proposed forms in our DFT code, 12 runs (244 to 246 atoms): 21 to 151 s each on 16 vCPUs (AMD EPYC).", "relaxations with a learned potential, and not DFT, 18 runs (244 to 246 atoms): 4 to 21 s each on one shared H100.", "HSE06 relaxation in our DFT code, 7 runs (244 to 246 atoms): 16 to 34 s each on one H200.", "HSE06 single point with a search for lower states in our DFT code, 10 runs (244 to 246 atoms): 34 to 49 s each on one H200.", "HSE06 relaxation in our DFT code, 5 runs (244 atoms): 328 to 1,197 s each on 16 vCPUs (AMD EPYC).", "HSE06 relaxation in our DFT code, 3 runs (244 to 246 atoms): 17 to 43 s each on one H100.", "HISS single point with a search for lower states in our DFT code, 5 runs (244 to 245 atoms): 50 to 66 s each on one H200.", "HISS single point with a search for lower states in our DFT code, 2 runs (244 atoms): 60 to 67 s each on one H100.", "TASK single point with a search for lower states in our DFT code, 6 runs (244 to 245 atoms): 119 to 227 s each on 16 vCPUs (AMD EPYC)."]}